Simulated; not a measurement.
{"formula": "YSc3Zn8", "space_group": "P3m1", "property": "plasma frequency and Fermi velocity", "method": {"name": "r²SCAN", "program": "The DFT code and BoltzTraP2 26.3.1", "known_error": "In our tests on 28 metals, its plasma frequencies missed the measured ones by 13% in the median and were mostly too high, most of all in the magnets Fe and FeSn, at 1.7 and 2.6 times the measured."}, "notes": ["BoltzTraP2 interpolated the bands from 2352 irreducible k-points. The sums over the Fermi surface are at 300 K, without spin–orbit coupling. The plasma frequency is Drude's, unscreened. All electrons are taken to have one mean free path λ, which isn't calculated. Correlations that make electrons heavier are left out."], "structure": {"cell": {"a": 5.282, "c": 8.498}, "sites": [["Y", "1a", 0, 0, 0], ["Sc", "1a", 0, 0, 0.3811], ["Sc", "1b", "1/3", "2/3", 0.4919], ["Sc", "1b", "1/3", "2/3", 0.8649], ["Zn", "1c", "2/3", "1/3", 0.4363], ["Zn", "1c", "2/3", "1/3", 0.9341], ["Zn", "3d", 0.4956, 0.5044, 0.1893], ["Zn", "3d", 0.8368, 0.1632, 0.6812]], "relaxed_in": "r²SCAN", "starting_structure": "a calculated one from the Alexandria database"}, "values": {"plasma_frequency_eV": 3.02, "rms_fermi_velocity_1e5_m_per_s": 2.87, "resistivity_times_mean_free_path_1e-16_ohm_m2": 17.1, "lowest_plasma_frequency_eV": 2.47, "highest_plasma_frequency_eV": 3.25, "resistivity_times_mean_free_path_along_best_axis_1e-16_ohm_m2": 15.5, "resistivity_times_mean_free_path_along_worst_axis_1e-16_ohm_m2": 21.6}, "ground_state": {"method": "r²SCAN", "program": "dft", "energy_above_hull_meV_per_atom": 47, "magnetic_order": "none"}, "notes_on_the_results": {"notes": ["The plasma frequency is 3.25 eV in the ab plane and 2.47 along c, with a root mean square of 3.02. On their own k-mesh, these sums have 0.72 states per eV and atom at the Fermi level.", "The resistivity times λ is 15.5 × 10⁻¹⁶ Ω m² in the ab plane and 21.6 along c, with a harmonic mean of 17.1."]}, "run_times": {"this_property": ["r²SCAN single point with band energies, 10 runs (12 atoms, 288 k-points): from 9 s (bands at 54 k-points) to 60 s (bands at 1,176 k-points) on 16 vCPUs (AMD EPYC), summing to 5.5 min.", "BoltzTraP2, band interpolation and Boltzmann transport, 5 runs (12 atoms, 11 bands): from 4 s (54 irreducible k-points) to 40 s (2,352 irreducible k-points) on 4 vCPUs (AMD EPYC), summing to 65 s.", "Together these used 93 vCPU-minutes."]}}